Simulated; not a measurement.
{"formula": "Cs3SrMg2Cl9", "space_group": "P-3m1", "property": "relaxed structure and formation energy", "method": {"name": "r²SCAN+rVV10", "program": "dft"}, "notes": ["A learned potential took the relaxation's first steps, and DFT finished it. No distortion of lower symmetry was looked for, except any that an order of spins or orbitals brings, so the crystal may be unstable against one.", "The hull is built from a list of measured and predicted phases of these elements, in the same method. Most of those were relaxed by a learned potential and then loosely by DFT, which in a few left the potential's cell as it was.", "A label such as Cs1 counts that element's sites, in the structure's order.", "The formation energy is relative to bcc Cs, fcc Sr (ferromagnetic in r²SCAN+rVV10, unlike the real metal; the moments lower that metal by about 8 meV per Sr atom), hcp Mg and Cl₂ molecules.", "Our list of phases has no other structure of this formula, so none was compared.", "The gap of a halide in r²SCAN+rVV10 is typically 25 to 35% too narrow, by our tests."], "values": {"formation_energy_eV_per_atom": -2.459, "energy_above_hull_meV_per_atom": 13, "cohesive_energy_eV_per_atom": 3.77, "band_gap_eV": 5.75, "gap_is_direct": false, "least_direct_gap_eV": 5.85, "density_g_per_cm3": 3.33, "volume_Å3_per_atom": 28.41, "magnetic_order": "none", "dimensions_of_bonding": 3, "is_polar": false, "nearest_neighbours_Å": {"Mg–Cl": 2.48, "Sr–Cl": 2.81, "Cs–Cl": 3.65}, "neighbours": {"Cs1": "12 Cl (6 at 3.65 and 6 at 3.68 Å) [CsCl₁₂ cuboctahedron]", "Cs2": "12 Cl (3 at 3.66, 6 at 3.68 and 3 at 3.80 Å) [CsCl₁₂ cuboctahedron]", "Sr": "6 Cl at 2.81 Å [SrCl₆ octahedron]", "Mg": "6 Cl (3 at 2.48 and 3 at 2.54 Å) [MgCl₆ octahedron]", "Cl1": "2 Mg at 2.54 Å (180° apart) and 4 Cs (2 at 3.66 and 2 at 3.68 Å)", "Cl2": "1 Mg at 2.48 Å, 1 Sr at 2.81 Å and 4 Cs (1 at 3.65, 2 at 3.68 and 1 at 3.80 Å)"}, "lowest_mixture_of_other_formulas": [{"formula": "CsMgCl3", "space_group": "P6_3/mmc", "share_of_atoms": 0.667, "formation_energy_eV_per_atom": -2.352, "structure_is_from": "the Materials Project"}, {"formula": "CsSr2Cl5", "space_group": "P2_1/c", "share_of_atoms": 0.267, "formation_energy_eV_per_atom": -2.806, "structure_is_by_analogy": true}, {"formula": "CsCl", "space_group": "Pm-3m", "share_of_atoms": 0.067, "formation_energy_eV_per_atom": -2.341, "structure_is_from": "the Materials Project"}], "energy_above_that_mixture_meV_per_atom": 13}, "structure": {"cell": {"a": 7.361, "c": 9.081}, "sites": [["Cs", "1a", 0, 0, 0], ["Cs", "2d", "1/3", "2/3", 0.3286], ["Sr", "1b", 0, 0, 0.5], ["Mg", "2d", "1/3", "2/3", 0.8464], ["Cl", "3e", 0.5, 0, 0], ["Cl", "6i", 0.1766, 0.8234, 0.6842]], "relaxed_in": "r²SCAN+rVV10", "before_relaxation": {"source": "a calculated one from the Alexandria database", "space_group": "P-3m1", "cell": {"a": 7.5, "c": 9.254}, "sites": [["Cs", "1a", 0, 0, 0], ["Cs", "2d", "1/3", "2/3", 0.3252], ["Sr", "1b", 0, 0, 0.5], ["Mg", "2d", "1/3", "2/3", 0.8441], ["Cl", "3e", 0.5, 0, 0], ["Cl", "6i", 0.1766, 0.8234, 0.6839]]}}, "notes_on_the_results": {"notes": ["Through its 6 Cl, Sr shares corners with 6 Mg. Through its 6 Cl, Mg shares corners with 3 Sr and 3 Mg (Mg–Cl–Mg 180°). That count leaves out Cs.", "No moments survive from a start with parallel spins.", "The band gap is indirect, from A to Γ. The least direct gap lies at Γ."], "on_the_method": {"known_error": "On compounds with a large volume per atom in our tests, it missed measured formation enthalpies by 0.06 eV per atom and volumes by 1.7% on average. Its competing phases and elements may have used any of our builds. Put on one zero, their energies agreed within 0.13 meV per atom in nine of ten, but about one magnetic run in fifty ended in another state."}}, "run_times": {"relaxation_and_ground_state": ["The learned potential PET-MAD, first guess at the structure, which DFT may not use (15 atoms): 8 s on 4 vCPUs (AMD EPYC).", "r²SCAN+rVV10 single point, 2 runs (15 atoms): 11 s (18 k-points, spin-polarised) and 14 s (100 k-points) on 4 vCPUs (Intel Xeon).", "r²SCAN+rVV10 relaxation (15 atoms, 18 k-points, 4 steps): 15 s on 4 vCPUs (Intel Xeon).", "r²SCAN+rVV10 single point with band energies (15 atoms, 18 k-points, bands at 24 k-points): 4 s on 16 vCPUs (AMD EPYC).", "r²SCAN+rVV10 single point with band energies (15 atoms, 18 k-points, bands at 6 k-points): 12 s on 4 vCPUs (Intel Xeon).", "Together these used 5.1 vCPU-minutes."]}}